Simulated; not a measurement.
{"formula": "Cs2SrMgF6", "space_group": "P4/mmm", "property": "effective masses", "method": {"name": "r²SCAN without spin–orbit coupling or phonons, as the bare bands' conductivity masses, averaged over each edge's carriers at 300 K", "program": "The DFT code and BoltzTraP2 26.3.1", "known_error": "We have no test on bands as narrow as its holes', whose masses depend strongly on the functional, and whose real carriers often hop as small polarons, while in our tests the electrons' masses of 12 semiconductors were 8% off HSE06's."}, "notes": ["A carrier's mass is the harmonic mean over directions.", "The distance to the next band is the least at one k-point, among the states within 0.1 eV of the edge.", "Values are capped at 50 mₑ. A heavier mass is only rough, and the interpolation's noise can make it far too light.", "Coordinates of k are in the reciprocal axes of the conventional cell.", "The remaining notes are on the crystal's structure and ground state.", "The gap of a halide in r²SCAN is typically 25 to 35% too narrow, by our tests."], "values": {"electron_mass_mₑ": 0.46, "electron_masses_by_direction_mₑ": {"in the ab plane": 0.46, "along c": 0.48}, "electron_density_of_states_mass_mₑ": 0.46, "effective_density_of_conduction_states_at_300_K_per_cm3": 7.8e+18, "conduction_bottom_at": "Γ", "distance_to_the_next_conduction_band_eV": 1.13, "hole_mass_mₑ": 21, "hole_masses_by_direction_mₑ": {"in the ab plane": 16, "along c": "over 50"}, "hole_density_of_states_mass_mₑ": 31, "effective_density_of_valence_states_at_300_K_per_cm3": 4.4e+21, "valence_top_at": "near k = (0.38, 0, 0.5)", "distance_to_the_next_valence_band_eV": 0.0}, "structure": {"cell": {"a": 4.571, "c": 8.759}, "sites": [["Cs", "2g", 0, 0, 0.2659], ["Sr", "1c", 0.5, 0.5, 0], ["Mg", "1d", 0.5, 0.5, 0.5], ["F", "2e", 0, 0.5, 0.5], ["F", "2f", 0, 0.5, 0], ["F", "2h", 0.5, 0.5, 0.2817]], "relaxed_in": "r²SCAN", "starting_structure": "a calculated one from the Alexandria database"}, "ground_state": {"method": "r²SCAN", "program": "dft", "energy_above_hull_meV_per_atom": 76, "magnetic_order": "none"}, "notes_on_the_results": {"notes": ["Holes, whose edge lies at a point near k = (0.38, 0, 0.5): 15.9 mₑ in the ab plane and 72 along c, with a harmonic mean of 21.5. Their density-of-states mass, with all bands and valleys, is 31.4 mₑ. At the edge's own wavevector, the next band lies 0.16 eV lower. Among the states within 0.1 eV of the edge, that vertical distance falls to zero."]}, "run_times": {"this_property": ["r²SCAN single point with band energies, 3 runs (10 atoms, 75 k-points): from 8 s (bands at 1 k-point) to 12 s (bands at 40 k-points) on 4 vCPUs (Intel Xeon), summing to 31 s.", "r²SCAN single point with band energies, 4 runs (10 atoms, 75 k-points): from 8 s (bands at 250 k-points) to 16 s (bands at 320 k-points) on 16 vCPUs (Intel Xeon), summing to 47 s.", "BoltzTraP2, band interpolation and Boltzmann transport (10 atoms, 7 bands, 462 irreducible k-points): 16 s on 4 vCPUs (AMD EPYC).", "Together these used 16 vCPU-minutes."]}}